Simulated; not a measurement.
{"formula": "EuC10", "space_group": "Im-3", "property": "magnetic ground state among collinear orders", "method": {"name": "r²SCAN", "program": "dft", "known_error": "On compounds whose moments are Eu's in our tests, it told rightly whether a magnet has a net moment or is an antiferromagnet in 40 of 65, gave a net moment to 25 of the 51 antiferromagnets, and gave moments to all 6 that have no magnetic order. Its competing phases and elements may have used any of our builds. Put on one zero, their energies agreed within 0.13 meV per atom in nine of ten, but about one magnetic run in fifty ended in another state."}, "notes": ["The moments are spins alone, and a site's is that within a sphere whose radius is about 0.4 of its atom's shortest bond.", "The polarisation is averaged over about 0.1 eV.", "Eu's filled 4f levels lie too high, and can add states of one spin at the Fermi level, so the polarisation may be far too large.", "r²SCAN puts Eu's filled 4f levels too high, which narrows the gap of a compound of divalent Eu or closes it, and its volume can be 5% too small.", "r²SCAN can choose the wrong magnetic order in a metal."], "caution": "Some of these results are doubtful; see the notes after them.", "structure": {"cell": {"a": 10.919}, "sites": [["Eu", "12e", 0.2288, 0, 0.5], ["C", "24g", 0, 0.0661, 0.321], ["C", "48h", 0.0652, 0.2366, 0.2122], ["C", "48h", 0.1068, 0.1316, 0.2801]], "relaxed_in": "r²SCAN", "starting_structure": "a measured one from the Crystallography Open Database"}, "values": {"magnetic_order": "ferromagnetic", "kind_of_order_is_decided_in_this_method": false, "net_moment_μB_per_formula_unit": 6.97, "magnetisation_T": 0.75, "site_moments_μB": {"Eu": 6.86}, "spin_polarisation_at_fermi_level_percent": 33, "list_of_orders": [{"order": "parallel spins", "energy_meV_per_magnetic_atom": 0}, {"order": "spins opposed in 1/3 of the Eu–Eu pairs at 3.87 Å, 1/3 at 5.00 Å and 1/3 at 5.92 Å", "energy_meV_per_magnetic_atom": 3.5}, {"order": "spins opposed in 1/3 of the Eu–Eu pairs at 3.87 Å, none at 5.00 Å and none at 5.92 Å", "energy_meV_per_magnetic_atom": 4.6}, {"order": "spins opposed in half of the Eu–Eu pairs at 3.87 Å, all at 5.00 Å and 1/3 at 5.92 Å", "energy_meV_per_magnetic_atom": 4.9}, {"order": "spins opposed in all of the Eu–Eu pairs at 3.87 Å, none at 5.00 Å and none at 5.92 Å", "energy_meV_per_magnetic_atom": 12.7}]}, "ground_state": {"method": "r²SCAN", "program": "dft", "energy_above_hull_meV_per_atom": 255}, "notes_on_the_results": {"notes": ["By their coarse meshes of k-points, the list's energies can be several meV off.", "The magnetic order is undecided, since the lowest states are too close to rank with confidence. One of them has a net moment of 4.6 μB per formula unit, and the values are for another.", "This is the lowest state found from nine collinear starts. The list's distances and energies, per Eu, are from rougher runs with fewer k-points, on the structure relaxed from parallel spins. With the full k-points, and relaxed only where that promised a gain, the best other state lies 3.4 meV per Eu higher. The list leaves out further states, from +5.4 up."]}}